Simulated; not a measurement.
{"formula": "CrBON", "space_group": "Pmc2_1", "property": "band gap", "method": {"name": "HSE06, without phonons or spin–orbit coupling", "program": "dft", "known_error": "In our tests on 44 magnetic insulators of 3d metals, HSE06 missed the measured gap, mostly an edge of absorption, by 0.7 eV on average, and was usually too wide."}, "notes": ["Whether the gap is direct is judged in the zone of the magnetic cell, which is twice as large as the crystal's primitive cell and folds its bands.", "The remaining notes are on the crystal's structure and ground state.", "r²SCAN can choose the wrong magnetic order, or give one to a crystal that really has none."], "values": {"band_gap_eV": 2.18, "gap_type": "indirect", "least_direct_gap_eV": 2.43}, "structure": {"cell": {"a": 2.653, "b": 5.465, "c": 4.601}, "sites": [["Cr", "2a", 0, 0.1144, 0], ["B", "2b", 0.5, 0.3907, 0.4247], ["O", "2a", 0, 0.255, 0.5251], ["N", "2b", 0.5, 0.3708, 0.0893]], "relaxed_in": "r²SCAN", "starting_structure": "a calculated one from the Open Quantum Materials Database"}, "ground_state": {"method": "r²SCAN", "program": "dft", "energy_above_hull_meV_per_atom": 549, "band_gap_eV": 0.8, "magnetic_order": "antiferromagnetic"}, "notes_on_the_results": {"notes": ["The remaining notes are on the crystal's structure and ground state.", "Another structure of this formula, one from OQMD in space group Pmc2_1 too but with its atoms arranged differently, lies 227 meV per atom below the crystal."]}, "run_times": {"this_property": ["HSE06 single point with band energies (16 atoms, 64 k-points, bands at 4 k-points, spin-polarised): 36 s on 16 vCPUs (AMD EPYC)."]}}